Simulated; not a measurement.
{"formula": "NaYP2S6", "space_group": "P-1", "property": "elastic stiffness", "method": {"name": "r²SCAN, from the stresses under strains of about 1% with the atoms relaxed, at 0 K", "program": "dft", "known_error": "In our tests of r²SCAN on semiconductors and insulators without moments, the bulk modulus was typically 6% from the measured one (167 crystals), and the shear modulus 4%, mostly too high (57)."}, "notes": ["The constants are the independent ones, in Voigt's notation, with x along a and y in the plane of a and b.", "The first three moduli are a polycrystal's, as Hill's means of Reuss's and Voigt's bounds, and they give the sound speeds and the Debye temperature. The hydrostatic bulk modulus is a single crystal's, in the limit of zero pressure. The minimum conductivity is Cahill's estimate of what vibrations alone would carry in the same solid fully disordered, at high temperature, and isn't the crystal's.", "An elastically stable crystal can still have unstable vibrations.", "The remaining notes are on the crystal's structure and ground state.", "The gap in r²SCAN is typically 20 to 30% too narrow, by our tests."], "values": {"bulk_modulus_GPa": 29.1, "shear_modulus_GPa": 16.5, "young_modulus_GPa": 41.7, "poisson_ratio": 0.26, "elastically_stable": true, "elastic_constants_GPa": {"C11": 50.6, "C12": 14.4, "C13": 16.5, "C22": 51.7, "C23": 24.2, "C33": 59.0, "C44": 23.0, "C55": 14.7, "C66": 13.7, "C14": -3.4, "C15": 2.7, "C16": -2.1, "C24": -4.6, "C25": 1.6, "C26": -2.9, "C34": -9.3, "C35": 2.3, "C36": 2.4, "C45": -0.4, "C46": 0.1, "C56": -2.9}, "density_g_per_cm3": 2.68, "hydrostatic_bulk_modulus_GPa": 28.1, "bulk_modulus_bounds_GPa": [28.1, 30.2], "shear_modulus_bounds_GPa": [15.7, 17.4], "universal_anisotropy_index": 0.59, "bulk_over_shear_modulus": 1.76, "young_moduli_along_x_y_z_GPa": [44.1, 39.6, 42.2], "linear_compressibilities_along_x_y_z_per_TPa": [14.2, 11.9, 9.49], "longitudinal_sound_speed_km_per_s": 4.37, "transverse_sound_speed_km_per_s": 2.49, "mean_sound_speed_km_per_s": 2.76, "debye_temperature_K": 291, "minimum_lattice_thermal_conductivity_W_per_m_K": 0.65}, "structure": {"cell": {"a": 6.937, "b": 7.16, "c": 9.172, "alpha": 87.09, "beta": 87.99, "gamma": 87.8}, "sites": [["Na", "2i", 0.0307, 0.1019, 0.2228], ["Y", "2i", 0.4781, 0.619, 0.248], ["P", "2i", 0.148, 0.5391, 0.5282], ["P", "2i", 0.4343, 0.8925, 0.9355], ["S", "2i", 0.1479, 0.5343, 0.7488], ["S", "2i", 0.1963, 0.7891, 0.4275], ["S", "2i", 0.2065, 0.8003, 0.0595], ["S", "2i", 0.3325, 0.3367, 0.4508], ["S", "2i", 0.3573, 0.317, 0.0617], ["S", "2i", 0.372, 0.0188, 0.7414]], "relaxed_in": "r²SCAN", "starting_structure": "a calculated one from the Open Quantum Materials Database"}, "ground_state": {"method": "r²SCAN", "program": "dft", "energy_above_hull_meV_per_atom": 0, "magnetic_order": "none"}, "run_times": {"this_property": ["r²SCAN relaxation in a fixed cell for the elastic constants, 13 runs (20 atoms, 48 k-points): from 16 s (3 steps) to 33 s (7 steps) on 16 vCPUs (AMD EPYC), summing to 5.8 min."]}}